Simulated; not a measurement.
{"material": "A free film of monoclinic (P2₁/c) HfO2 with (100) faces, 7 layers of cations thick, at its crystal's own lattice, bare", "series": ["A free film of HfO2 with faces that come from the fluorite cube's {100}, 7 layers of cations thick, at its crystal's own lattice, bare. What changes is the phase and its face.", "A free film of monoclinic (P2₁/c) HfO2 with (100) faces, at its crystal's own lattice, bare. What changes is the thickness.", "A free film of a compound in the phase monoclinic (P2₁/c) with (100) faces, 7 layers of cations thick, at its crystal's own lattice, bare. What changes is the compound."], "method": "Plane-wave PAW DFT in VASP 6.6.1, with static nuclei and a 600 eV cutoff, on a neutral periodic film of Hf14O28 with 14 Å of vacuum and a dipole correction. It was cut from the crystal's r²SCAN+rVV10 structure (indexed on a cell of 5.087, 5.183 and 5.249 Å at 90.0°, 99.3° and 90.0°), with a face of 5.183 × 5.249 Å at 90.0°. Energies are on a 2×2 k-mesh that is shifted off Γ. Levels are on a 2×2 one with Γ, which can miss a band's edge, and so are HSE06's energies, as differences from r²SCAN+rVV10's. One-shot HSE06 is HSE06's energy and levels on r²SCAN+rVV10's orbitals, without self-consistency. There is no vibrational energy, substrate or electrode. The learned potential PET-MAD, with an electrostatic term of ours, relaxed 352 arrangements of a face on 1 cut between the layers of cations, with the inside held, and then 20 whole films. With its steps, r²SCAN+rVV10 relaxed 4 structures, and this is the lowest that keeps the phase. The others ended +0.12, +0.17 and +0.28 eV from it. No larger cell was searched, and no other phase unless the film fell into it. Every atom was free, with no symmetry. The other functionals' values are single points on that structure and on its crystal's. By our own marks, a film keeps its phase if at most a twentieth of its middle layers' bonds break, as few are new, and as vectors they lie within 0.42 Å of the crystal's on average. A bond that moves by over 1.2 Å counts as broken.", "known_errors": ["r²SCAN+rVV10's bare surface energies, as means over Wulff shapes, against 17 measured on oxides, nearly all by calorimetry on powders: 28% off on average (our mark is 25%), and 7 are too large in size; the changes between them are 79% off (mark 50%), and 37 of 49 go the right way. This missed our marks. The measurements disagree too: monoclinic ZrO2 has 3.45 J/m² by its heat of solution (Radha et al., 2009), and 1.93 by that of adsorbing water (Drazin and Castro, 2015).", "r²SCAN+rVV10's shifts of the outer atoms, against 18 from diffraction on TiO2, Al2O3, MgO and ZnO: 64% off on average (our mark is 40%), and 12 are too large in size; 16 of 18 have the right sign. This missed our marks.", "The crystals' ionisation energies in HSE06, one-shot or self-consistent, against 9 from photoemission on oxides and GaN: 7% off on average (our mark is 10%), and 3 are too large in size; the changes between them are 71% off (mark 50%), and 24 of 27 go the right way. This missed our marks.", "A search with twice the effort, from another seed, found a lower form, by over 0.02 J/m², in 0 of 40 bare films that keep their phase. The largest gain was 0.00 J/m², or 0% of their mean surface energy.", "The records give the forms so found, but a film with no such start may have missed as much.", "In PBEsol, Quantum ESPRESSO's energies for each area differ from VASP's by 1.1% on average, in 82 of our bare films.", "On average over the 348 of our bare HfO2 films that had both, one-shot HSE06 differs from self-consistent HSE06 by 0.3% in the energy for each area, +0.05 eV (+0.6%) in the ionisation energy and +0.13 eV (+2.5%) in the gap.", "Another code, our DFT code, with its own PAW files, puts the polar, antipolar and tetragonal crystals' r²SCAN+rVV10 energies over the monoclinic's within 2.1 meV per cation of VASP's, and within 3.5%."], "thickness_at_the_crystal's_density_nm": 1.76, "r²SCAN+rVV10_phase": "Of the 56 bonds that its middle has as cut, it has broken 0, and it has made 0 new. As vectors they lie 0.03 Å from the crystal's. The coordination there is 6.8. So it keeps its phase.", "energies": {"about": "The film's energy over that of its crystal, for the area of its two faces, so it's their mean.", "surface_energy_J_per_m2": {"r²SCAN+rVV10": 2.429, "r²SCAN": 2.184, "PBEsol": 2.038, "LDA": 2.292, "one-shot HSE06": 2.044, "HSE06": 2.038, "spread_as_percent_of_the_main_value": 16}, "the_compound's_usual_phase": "monoclinic (P2₁/c)", "the_film's_energy_over_that_phase's_crystal_meV_per_cation": {"r²SCAN+rVV10": 589.1, "r²SCAN": 529.8, "PBEsol": 494.5, "LDA": 556.1, "one-shot HSE06": 495.7, "HSE06": 494.5}}, "r²SCAN+rVV10_stress": {"about": "The film's stress beyond its crystal's, as the mean of its two faces. It's positive where a face would shrink, and x is along the cell's first axis.", "surface_stress_N_per_m": {"xx": 1.94, "yy": 1.85, "xy": 2.76}}, "levels_eV": {"the_top's_vacuum_over_the_bottom's": {"r²SCAN+rVV10": -0.23, "r²SCAN": -0.23, "PBEsol": -0.19, "LDA": -0.19, "HSE06": -0.26}, "about_the_edges": "Against the vacuum beside each face. The film's own edges are its last filled and first empty levels, wherever in the film they lie. The crystal's edges are those of the bulk, placed by the mean potential at the middle layers' cations, so they leave out surface states and confinement.", "the_film's_own_edges": {"r²SCAN+rVV10": {"top": {"ionisation_energy": 7.29, "electron_affinity": 3.1}, "bottom": {"ionisation_energy": 7.52, "electron_affinity": 3.33}, "gap": 4.19}, "one-shot HSE06": {"top": {"ionisation_energy": 8.04, "electron_affinity": 2.64}, "bottom": {"ionisation_energy": 8.28, "electron_affinity": 2.88}, "gap": 5.4}, "HSE06": {"top": {"ionisation_energy": 7.99, "electron_affinity": 2.72}, "bottom": {"ionisation_energy": 8.25, "electron_affinity": 2.98}, "gap": 5.27}}, "the_crystal's_edges": {"r²SCAN+rVV10": {"top": {"ionisation_energy": 7.69, "electron_affinity": 3.13}, "bottom": {"ionisation_energy": 7.92, "electron_affinity": 3.37}, "gap": 4.55}, "one-shot HSE06": {"top": {"ionisation_energy": 8.43, "electron_affinity": 2.67}, "bottom": {"ionisation_energy": 8.66, "electron_affinity": 2.91}, "gap": 5.76}, "HSE06": {"top": {"ionisation_energy": 8.41, "electron_affinity": 2.75}, "bottom": {"ionisation_energy": 8.66, "electron_affinity": 3.01}, "gap": 5.66}}}, "r²SCAN+rVV10_structure": {"about": "Coordinations are Hoppe's effective ones, with their weighted bond lengths. An anion's charge is Bader's, with its hydrogens'. A face's anions are those down to 1.2 Å under its outer layer of cations.", "space_group_within_0.05_A": "P1", "its_cut_leaves_two_like_faces": false, "the_crystal": {"coordination": 6.8, "bond_A": 2.125, "bader_charge_e": 2.65, "anions": ["4 O on 3 cations at 2.08 Å, -1.30 e", "4 O on 4 cations at 2.19 Å, -1.35 e"]}, "layers_of_cations_from_the_top": {"coordination": [4.8, 6.8, 6.8, 6.8, 6.8, 6.7, 5.3], "bond_A": [2.043, 2.14, 2.123, 2.126, 2.126, 2.121, 2.074], "bader_charge_e": [2.58, 2.63, 2.65, 2.65, 2.65, 2.64, 2.57]}, "spacings_between_them_A": [2.733, 2.206, 2.781, 2.234, 2.785, 2.188], "their_changes_from_the_crystal's_percent": [-1.7, -1.5, 0.0, -0.2, 0.2, -2.3], "each_face's_anions_and_any_foreign_ones_inside": {"top": ["2 O on 2 cations at 2.03 Å, -1.27 e", "2 O on 3 cations at 2.07 Å, -1.29 e"], "bottom": ["2 O on 2 cations at 1.97 Å, -1.21 e", "2 O on 4 cations at 2.23 Å, -1.38 e"]}, "cell_A": [[5.183, 0.0, 0.0], [0.0, 5.249, 0.0], [0.0, 0.0, 30.9]], "fractional_positions": {"O": "0.6164 0.7700 0.7730; 0.0741 0.3001 0.7664; 0.5009 0.1975 0.7212; 0.0972 0.7528 0.7170; 0.6110 0.6159 0.6850; 0.8916 0.1147 0.6787; 0.2313 0.4855 0.6290; 0.2658 0.9853 0.6275; 0.7531 0.4679 0.6101; 0.7390 0.9659 0.6088; 0.3405 0.3775 0.5507; 0.1503 0.8772 0.5504; 0.8414 0.2326 0.5260; 0.6500 0.7324 0.5257; 0.2544 0.1434 0.4659; 0.2370 0.6433 0.4659; 0.7361 0.1230 0.4483; 0.7552 0.6227 0.4483; 0.1510 0.0359 0.3882; 0.3405 0.5360 0.3881; 0.6537 0.8856 0.3637; 0.8381 0.3857 0.3637; 0.2396 0.8057 0.3064; 0.2522 0.3056 0.3064; 0.7595 0.7774 0.2843; 0.7324 0.2773 0.2842; 0.3208 0.7225 0.2270; 0.1713 0.2226 0.2270", "Hf": "0.8504 0.0355 0.7431; 0.3773 0.5429 0.7430; 0.5440 0.2402 0.6549; 0.9485 0.7400 0.6543; 0.0385 0.2182 0.5834; 0.4537 0.7196 0.5830; 0.5383 0.3901 0.4933; 0.9534 0.8905 0.4932; 0.4521 0.8756 0.4209; 0.0396 0.3758 0.4209; 0.9465 0.0475 0.3308; 0.5453 0.5476 0.3308; 0.4266 0.0288 0.2600; 0.0653 0.5288 0.2600"}}, "run_times": ["a crystal's r²SCAN+rVV10 relaxation in VASP, with steps from PET-MAD (12 atoms): 473 s on 16 vCPUs (AMD EPYC).", "a search of the faces with the learned potential PET-MAD, 2 runs (42 atoms): 309 to 674 s each on 16 vCPUs (AMD EPYC).", "a film's r²SCAN+rVV10 relaxation in VASP, with steps from PET-MAD, 4 runs (42 atoms): 605 to 1,061 s each on 16 vCPUs (AMD EPYC, Intel Xeon).", "a film's single points in VASP, in r²SCAN+rVV10, r²SCAN, PBEsol and the LDA, with Bader's charges by critic2 (42 atoms): 861 s on 16 vCPUs (Intel Xeon).", "a film's one-shot HSE06 single point in VASP, after one in r²SCAN+rVV10 (42 atoms): 590 s on 16 vCPUs (AMD EPYC).", "a film's HSE06 single point in VASP, after one in r²SCAN+rVV10 (42 atoms): 2,275 s on 32 vCPUs (Intel Xeon).", "a crystal's single points in VASP, in r²SCAN+rVV10, r²SCAN, PBEsol and the LDA, with Bader's charges by critic2 (12 atoms): 158 s on 8 vCPUs (AMD EPYC).", "a crystal's one-shot HSE06 single point in VASP, after one in r²SCAN+rVV10, 2 runs (12 atoms): 101 to 135 s each on 8 vCPUs (AMD EPYC).", "a crystal's HSE06 single point in VASP, after one in r²SCAN+rVV10 (12 atoms): 631 s on 16 vCPUs (AMD EPYC).", "a crystal's single points in VASP, in r²SCAN+rVV10, r²SCAN, PBEsol and the LDA, with Bader's charges by critic2 (12 atoms): 176 s on 16 vCPUs (AMD EPYC).", "a crystal's HSE06 single point in VASP, after one in r²SCAN+rVV10 (12 atoms): 583 s on 32 vCPUs (AMD EPYC)."]}